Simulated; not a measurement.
{"step": "N–H → bare N + H on a nearby anion", "site": "a dangling bond on N, backed by two Si", "place": "3.3 Å into the amorphous Si₃N₄ from interface 2, the N face, (000-1), of GaN under Si₃N₄", "stack": "Si₃N₄ on the polar faces of GaN", "series": ["the step X–H → bare X + H on a nearby anion (X is the site's own atom), at the dangling bonds in a stack of Si₃N₄ on the polar faces of GaN"], "model": "The clean cell has 292 atoms and is 11.5 × 11.5 Å in the plane. It repeats 12 Å of GaN and 11 Å of amorphous Si₃N₄, with no vacuum. In the plane the GaN has r²SCAN's lattice constant (a = 3.184 Å). The film is one small network of about 3.0 g/cm³, which stands in for the glass. 10% of its atoms are H, which its band edges and permittivity leave out. Interface 1 has 13 Ga–N bonds to the film. Interface 2 has seven N–Si bonds to the film, with three threefold N atoms left unbonded to it. Both faces' bonding was chosen by counting electrons, to fill every bond and to offset the crystal's polarisation. In r²SCAN the highest filled level, which lies mostly on N in the film, is 0.4 eV over the channel's valence edge. The cell has one twofold N atom, five fourfold N atoms and one fivefold Si atom. The cell is one of 48 networks that were annealed by switching bonds under a model of springs, with 21 H atoms on chosen sorts of site. The learned potential PET-MAD relaxed the lowest, and r²SCAN chose among eight for a low energy, a clean gap, a small field in the channel and a usual density. The cell was aged until 47 anneals and pushes with PET-MAD proposed nothing that r²SCAN put 0.01 eV lower. r²SCAN then relaxed its atoms and its period. A real interface has many local structures, and this is only one.", "method": "Plane-wave PAW DFT in our DFT code, with waves that fade out about a cutoff of 510 eV and end at 561, the one k-point (¼, ¼, ¼) and 0.01 eV of Gaussian smearing. A model of springs sketched routes for this step, with its possible partners and the sides from which they meet. A learned potential followed those, and proposed 3 routes. The meta-GGA r²SCAN took a single point at each one's top, and relaxed the ends of the lowest 2, with all atoms free in a fixed lattice. It ran a climbing-image nudged elastic band of five inner images on 1 of them. The screened hybrid HSE06 then relaxed that route's ends and band again. The values in the double range-separated hybrid HISS are single points on HSE06's structures. The values in the GGA RPBE are single points on r²SCAN's structures. The periodic images of each stage's fitted dipole are removed by this study's own model of layered dielectrics. Every functional's start, top and end were solved with a search for lower electronic states. This is one step at one site of one model, and another mechanism can be lower. The energies have no vibrations, tunnelling or temperature.", "known_errors": "Against 10 measured activation energies of H₂'s reaction with dangling bonds and of the H's loss, with zero-point terms, HSE06 was 0.35 eV off on average (16% of their size). That missed our marks, but beat predicting no change between like cases. The others' mean misses were: HISS 0.36 eV (17%), r²SCAN 0.39 eV (18%). At the Si and Ge of a channel, its barriers counted from H₂ in the gas were on average 0.33 eV too low (21%), and its energies to free an H atom 0.48 eV too high (18%). Some of the measured barriers count from H₂ dissolved in the oxide, which could move that first error by 0.1 eV (6%) either way. Those are all in Si, SiGe, SiC or SiO₂, and no other material's, passivant's or step's energy was checked. In 162 cases drawn at random, a wider search from another seed found a top over 0.1 eV lower in r²SCAN for 11, by up to 1.05 eV (65% of its barrier). In 124 cases, VASP's r²SCAN barrier on the same structures differed by 0.01 eV on average (0.9%).", "notes": ["In r²SCAN another route's start, with the reactants placed otherwise, lies 0.31 eV under this one's, so the barrier from there is that much higher."], "conventions": "The reaction energy is the end's less the start's. Each is this route's own local minimum, with the reactants or the products side by side, and their lowest form can lie well under it. Atoms keep their numbers in the clean stack, but for added ones and the site's own H, which follow those, and z runs across the layers. Each near atom is given in one periodic image, so a bond may cross the cell's edge. An IAO charge is an atom's charge in our DFT code's intrinsic atomic orbitals.", "bonds_in_HSE06": {"broken": ["N171–H293"], "formed": ["N260–H293"]}, "barrier_eV": {"HSE06": 1.72, "HISS": 1.84, "r²SCAN": 1.71, "RPBE": 1.63}, "reverse_barrier_eV": {"HSE06": 0.45, "HISS": 0.53, "r²SCAN": 0.44, "RPBE": 0.35}, "reaction_energy_eV": {"HSE06": 1.27, "HISS": 1.31, "r²SCAN": 1.27, "RPBE": 1.28}, "eV over the neutral passivated site alone": {"start": {"HSE06": 0.32, "HISS": 0.33, "r²SCAN": 0.31, "RPBE": 0.3}, "top": {"HSE06": 2.05, "HISS": 2.17, "r²SCAN": 2.01, "RPBE": 1.93}, "end": {"HSE06": 1.6, "HISS": 1.64, "r²SCAN": 1.57, "RPBE": 1.57}}, "agreement_of_the_functionals": {"spread_of_the_barrier": "0.21 eV, or 12% of HSE06's barrier", "all_give_the_reaction_energy_one_sign": true}, "paths": {"HSE06": {"distance_along_it_angstrom": [0.0, 0.92, 1.89, 2.59, 3.41, 4.27, 4.99], "uncorrected_energy_eV": [0.0, 0.23, 0.3, 0.46, 0.78, 1.72, 1.27], "lengths_angstrom": {"N171–H293": [1.02, 1.01, 1.02, 1.03, 1.02, 1.37, 2.12], "N260–H293": [3.26, 2.71, 2.17, 2.11, 2.01, 1.22, 1.03]}}, "r²SCAN": {"distance_along_it_angstrom": [0.0, 0.86, 1.78, 2.51, 3.38, 4.28, 5.02], "uncorrected_energy_eV": [0.0, 0.21, 0.3, 0.46, 0.77, 1.71, 1.27], "lengths_angstrom": {"N171–H293": [1.03, 1.02, 1.02, 1.03, 1.01, 1.38, 2.14], "N260–H293": [3.26, 2.76, 2.22, 2.12, 2.06, 1.23, 1.03]}}}, "hydrogen's_vibrations_in_r²SCAN": {"moving_atoms_with_all_others_held": ["H293"], "harmonic_modes_per_cm": {"start": [717, 1323, 3102], "top": ["1359i", 1105, 1956], "end": [1018, 1209, 2999]}, "zero_point_energy_to_add_eV": {"barrier": {"H": -0.129, "D": -0.091}, "reverse_barrier": {"H": -0.134, "D": -0.095}, "reaction_energy": {"H": 0.005, "D": 0.004}}}, "rates": {"about": "Estimates as (kT/h) exp(−barrier/kT), with any zero-point term above, and with no entropy or tunnelling. They are for atoms that already lie as at that end, so the supply of a reactant isn't in them. A barrier under 0.15 eV has none, nor has a path with no top between its ends, or an end that is held or that lies over a dip. The isotope ratio is from the harmonic partition functions of the modes above. An error of 0.1 eV is a factor of 18 at 125 °C, and of 6 at 400 °C.", "forward at 125 °C": {"log10_per_second": {"HSE06": -7.2, "HISS": -8.7, "r²SCAN": -7.1, "RPBE": -6.1}, "spread_in_decades": 2.6, "rate_over_that_with_D_for_every_moving_H": 3.2}, "forward at 400 °C": {"log10_per_second": {"HSE06": 1.2, "HISS": 0.3, "r²SCAN": 1.3, "RPBE": 1.9}, "spread_in_decades": 1.6, "rate_over_that_with_D_for_every_moving_H": 2.1}, "reverse at 125 °C": {"log10_per_second": {"HSE06": 8.9, "HISS": 7.9, "r²SCAN": 9.0, "RPBE": 10.2}, "spread_in_decades": 2.3, "rate_over_that_with_D_for_every_moving_H": 3.3}, "reverse at 400 °C": {"log10_per_second": {"HSE06": 10.8, "HISS": 10.2, "r²SCAN": 10.9, "RPBE": 11.5}, "spread_in_decades": 1.3, "rate_over_that_with_D_for_every_moving_H": 2.1}}, "electrons_in_HSE06": {"gap of GaN, eV": 3.21, "start": {"iao_charges": {"H293": 0.3, "N171": -1.03, "N260": -1.13}}, "top": {"iao_charges": {"H293": 0.32, "N171": -1.15, "N260": -1.02}}, "end": {"iao_charges": {"H293": 0.32, "N171": -1.2, "N260": -0.95}, "localised orbitals over the valence edge of GaN": [{"eV": 0.59, "spin": "both", "filling": 1.0, "largest_shares": {"N171": 0.42, "N265": 0.15, "N251": 0.1}}]}}, "ends_in_HSE06": {"start": [{"atom": "H293", "bonds_angstrom": {"N171": 1.024}}, {"atom": "N171", "bonds_angstrom": {"H293": 1.024, "Si207": 1.717, "Si216": 1.732}, "bond_angles_degrees": [106.3, 106.8, 143.8]}, {"atom": "N260", "bonds_angstrom": {"Si207": 1.695, "Si233": 1.701, "Si230": 1.718}, "bond_angles_degrees": [113.0, 118.3, 121.6]}], "end": [{"atom": "H293", "bonds_angstrom": {"N260": 1.03}}, {"atom": "N171", "bonds_angstrom": {"Si207": 1.639, "Si216": 1.668}, "bond_angles_degrees": [150.4]}, {"atom": "N260", "bonds_angstrom": {"H293": 1.03, "Si233": 1.783, "Si230": 1.786, "Si207": 1.791}, "bond_angles_degrees": [93.2, 99.7, 101.9, 111.1, 116.9, 125.8]}]}, "near_atoms_in_HSE06_angstrom": {"start": {"H293": [0.2, 2.23, 0.22], "N260": [-0.91, -0.75, -0.49], "N171": [0.56, 1.43, -0.31], "H176": [2.31, -1.45, 1.2], "Si207": [-0.76, 0.79, -1.2], "N175": [1.43, -1.18, 0.75], "Si233": [-0.33, -1.99, -1.49], "Si230": [-2.18, -1.11, 0.61], "Si224": [2.19, -1.21, -0.96], "Si216": [2.29, 1.56, -0.27], "Si209": [0.38, -2.24, 1.79], "N255": [-0.59, 0.41, -2.91], "N245": [1.18, -1.75, -2.28], "N173": [-2.68, 0.26, 1.46], "N246": [-1.36, -2.47, 1.51], "N265": [2.7, 0.36, -1.54], "N282": [-1.91, 2.17, -1.35], "N279": [0.04, -3.52, -0.77], "N287": [-1.5, -2.06, -2.76], "N252": [-3.36, -1.61, -0.61], "N251": [-0.34, 3.92, 0.29], "N292": [2.29, 3.3, -0.33], "Si226": [-0.96, 3.65, -1.43], "Si187": [1.28, 4.58, 0.21]}, "top, those over 0.1 Å from the start": {"H293": [0.0, 0.0, 0.0], "N260": [-0.93, -0.65, -0.46], "N171": [0.56, 1.22, -0.29], "H176": [1.14, -0.21, 1.03], "Si207": [-0.8, 0.93, -1.27], "N282": [-1.96, 2.24, -1.4]}, "end, those over 0.1 Å from the start": {"H293": [-0.18, -0.59, 0.16], "N171": [0.6, 1.3, -0.39], "H176": [1.09, -0.13, 0.95], "Si207": [-0.74, 0.89, -1.23], "N175": [1.31, -1.12, 0.78], "Si230": [-2.28, -1.16, 0.65]}}, "run_times": ["r²SCAN relaxation in our DFT code (292 atoms): 60 s on 16 vCPUs (AMD EPYC).", "r²SCAN single point with a search for lower states in our DFT code, 4 runs (292 atoms): 124 to 211 s each on 16 vCPUs (AMD EPYC, Intel Xeon).", "sketches of the reaction's routes from a model of springs: 4 s on 2 vCPUs (AMD EPYC).", "searches for saddles and their ends with a learned potential, and not DFT (292 atoms): 31 s on one shared H100.", "r²SCAN single point in our DFT code, 3 runs (292 atoms): 55 to 99 s each on 16 vCPUs (AMD EPYC, Intel Xeon).", "r²SCAN relaxation of a reaction's end in our DFT code, 4 runs (292 atoms): 98 to 175 s each on 16 vCPUs (AMD EPYC 9755, AMD EPYC 9R45, Intel Xeon, Intel Xeon 6975P-C).", "r²SCAN elastic band in our DFT code (292 atoms): 1,446 s on 16 vCPUs (Intel Xeon).", "HSE06 relaxation in our DFT code (292 atoms): 520 s on 16 vCPUs (AMD EPYC).", "HSE06 single point with a search for lower states in our DFT code (292 atoms): 599 s on 32 vCPUs (AMD EPYC).", "HSE06 relaxation of a reaction's end in our DFT code, 2 runs (292 atoms): 14 to 15 s each on one H100.", "HSE06 elastic band in our DFT code (292 atoms): 99 s on one H100.", "HSE06 single point with a search for lower states in our DFT code, 3 runs (292 atoms): 39 to 44 s each on one H100.", "HISS single point with a search for lower states in our DFT code, 3 runs (292 atoms): 53 to 69 s each on one H100.", "HISS single point with a search for lower states in our DFT code (292 atoms): 620 s on 32 vCPUs (AMD EPYC).", "RPBE single point with a search for lower states in our DFT code, 4 runs (292 atoms): 113 to 210 s each on 16 vCPUs (AMD EPYC, Intel Xeon).", "r²SCAN displacements of hydrogen in our DFT code, 3 runs (292 atoms): 367 to 405 s each on 16 vCPUs (Intel Xeon)."]}